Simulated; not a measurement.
{"formula": "PtGeSe4", "space_group": "C2/m", "property": "dielectric response", "method": {"name": "r²SCAN perturbation theory for the field, and r²SCAN+rVV10 finite displacements for the vibrations, at 0 K", "program": "dft", "known_error": "In our tests against measurements, in r²SCAN, electronic permittivities over 5, in transition metals' compounds, were typically 16% too high (12 crystals), and static ones under 20 in those compounds were 13% off (10, mostly measured at room temperature)."}, "notes": ["In our tests on crystals that have gaps under 1.5 eV and no Pb or Bi, the electronic permittivity was up to 40% off.", "The indices and the reflectance, at normal incidence, hold well below the gap and above the vibrations, and the polarisability is by Clausius and Mossotti's relation. A single permittivity is a mean over directions, and the single index and the reflectance follow from the mean electronic permittivity. The principal indices are listed lowest first, and the birefringence is their spread.", "Tensors have x along a and y in the plane of a and b, and a Born tensor is that of the atom at its site's listed position, with a row for each direction of the field. An element's sites are numbered in the structure's order.", "The listed frequencies are harmonic, at Γ and transverse, with each degenerate set given once. Stability away from Γ wasn't calculated.", "The values leave out spin–orbit coupling."], "caution": "Some of these results are doubtful; see the notes after them.", "values": {"static_permittivity": 18.0, "electronic_permittivity": 13.4, "ionic_permittivity": 4.57, "refractive_index": 3.66, "principal_refractive_indices": [3.316, 3.731, 3.921], "birefringence": 0.606, "reflectance_below_the_gap": 0.326, "electronic_polarisability_Å3_per_formula_unit": 25.7, "static_permittivity_tensor": [[12.1, 0, -2.0], [0, 23.3, 0], [-2.0, 0, 18.6]], "electronic_permittivity_tensor": [[11.4, 0, -1.0], [0, 15.4, 0], [-1.0, 0, 13.6]], "born_charges_e": [{"site": "Pt", "mean": 0.4, "tensor": [[-0.65, 0, -0.27], [0, 1.98, 0], [-0.32, 0, -0.12]]}, {"site": "Ge", "mean": 3.88, "tensor": [[1.85, 0, -1.15], [0, 4.8, 0], [-1.44, 0, 4.98]]}, {"site": "Se1", "mean": -1.41, "tensor": [[-0.62, 0, 0.43], [0, -1.5, 0], [0.22, 0, -2.12]]}, {"site": "Se2", "mean": -0.73, "tensor": [[0.02, 0, 0.28], [0, -1.89, 0], [0.66, 0, -0.31]]}], "infrared_active_frequencies_cm-1": [102, 102, 160, 160, 200, 217, 219, 237, 251], "permittivity_that_each_adds": [0.08, 0.95, 1.4, 0.93, 0.28, 0.3, 0.03, 0.58, 0.03], "other_optical_frequencies_cm-1": [124, 156, 178, 184, 192, 220], "highest_polar_longitudinal_frequency_cm-1": 257}, "structure": {"cell": {"a": 11.786, "b": 3.66, "c": 6.29, "beta": 100.46}, "sites": [["Pt", "2a", 0, 0, 0], ["Ge", "2d", 0, 0.5, 0.5], ["Se", "4i", 0.124, 0, 0.368], ["Se", "4i", 0.382, 0, 0.1223]], "relaxed_in": "r²SCAN+rVV10", "starting_structure": "a calculated one from the Alexandria database"}, "ground_state": {"method": "r²SCAN+rVV10", "program": "dft", "energy_above_hull_meV_per_atom": 0, "magnetic_order": "none"}, "notes_on_the_results": {"notes": ["Light that passes straight through the layers has indices of 3.715 and 3.921, which differ by 0.206. The least direct gap is only 1.01 eV in r²SCAN+rVV10, whose gaps are usually too narrow, so the electronic permittivity and the figures that grow with it may be too large. In our tests r²SCAN's ε∞ was 7% above measurement in GaAs, but 29% in Cu₂O, whose band edge has d states.", "For a field straight across the layers the static permittivity is 11.6. Of the 4.57 that the ions add to the mean permittivity, 1.40 comes from the vibration at 160 cm⁻¹ (kinetic energy 52% Ge and 48% Se), 0.95 from that at 102 cm⁻¹ (45% Se, 36% Ge and 19% Pt) and 0.93 from that at 160 cm⁻¹ (66% Se and 27% Ge). The polar vibrations' mean frequency, weighted by what each adds and taken over inverse squares, is 147 cm⁻¹.", "The lowest optical vibration's kinetic energy is 52% Se, 24% Pt and 24% Ge, and the highest one's 42% Se, 36% Ge and 22% Pt.", "The structure's symmetry forbids piezoelectricity.", "The remaining notes are on the crystal's structure and ground state.", "At its size, the gap in r²SCAN+rVV10 is typically 20 to 40% too narrow, by our tests, and can be under half the real one."]}, "run_times": {"this_property": ["r²SCAN+rVV10 finite-difference Γ-point phonons with their ground state (6 atoms, 200 k-points): 41 s on 16 vCPUs (AMD EPYC).", "r²SCAN DFPT permittivity and Born charges with their ground state (6 atoms, 200 k-points, 864-point k-mesh for the density and further k-points of its own for the field's response): 77 s on 16 vCPUs (AMD EPYC).", "Together these used 31 vCPU-minutes."]}}